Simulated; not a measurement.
{"formula": "YMn3Al4O12", "space_group": "Im-3", "property": "phonon spectrum", "method": {"name": "harmonic phonons by finite displacements in r²SCAN+U", "program": "The DFT code for the forces and phonopy 4.13 for the interpolation, with our own scripts for the force constants and sums", "known_error": "In our tests of r²SCAN on magnetic insulators, mostly with a U, the highest optical frequency at Γ, without any longitudinal shift, was typically 1% from the measured one and at worst 35% (17 crystals), and the entropy, which lacks the spins' part, up to 22% too low (4)."}, "notes": ["The force constants are from frozen waves at 3 distinct wavevectors, on a superlattice that is at least 12 Å across.", "The LO–TO splitting is from Born charges and ε∞ found by perturbation theory with PBEsol+U, on the crystal as relaxed in PBEsol+U, with a U of 3.9 eV on Mn, so the longitudinal modes and the highest frequency are less sure than the rest.", "The optical frequencies at Γ are without the shift of the longitudinal modes.", "The sums over the modes are given whether or not the crystal survives to each temperature, and leave out anharmonicity, thermal expansion and the spins' part.", "An instability between the calculated wavevectors could be missed, as could a weak one to a uniform strain.", "The Debye temperature is that of a Debye spectrum with the same mean frequency, and can lie far from the usual one, which rests on the sound waves.", "The dispersion's lines are in the reciprocal axes of the conventional cell, and run from Γ up to the wave that doubles the primitive cell. A point with * is interpolated, which is least sure for the lowest branches, and can make a real mode imaginary. At ζ = 0 the longitudinal modes have their shift for that direction.", "The remaining notes are on the crystal's structure and ground state.", "In our tests on oxides, the gap in r²SCAN with a U missed measured ones by 0.5 eV on average, and was about as often too wide as too narrow.", "r²SCAN+U can choose the wrong magnetic order, or give one to a crystal that really has none."], "structure": {"cell": {"a": 7.174}, "sites": [["Y", "2a", 0, 0, 0], ["Mn", "6b", 0, 0.5, 0.5], ["Al", "8c", 0.25, 0.25, 0.25], ["O", "24g", 0, 0.181, 0.3021]], "relaxed_in": "r²SCAN+U (U = 1.7 eV on Mn)", "starting_structure": "a calculated one from the Open Quantum Materials Database"}, "values": {"has_imaginary_modes": false, "highest_frequency_cm-1": 758, "optical_frequencies_at_gamma_cm-1": [120, 120, 120, 137, 137, 137, 210, 210, 210, 291, 291, 291, 302, 302, 302, 324, 324, 344, 344, 357, 365, 365, 365, 397, 397, 397, 492, 492, 492, 492, 492, 492, 505, 505, 505, 511, 511, 511, 513, 563, 563, 563, 587, 608, 620, 620, 631, 631, 631, 668, 668, 692, 692, 692, 700, 700, 700], "highest_longitudinal_frequency_at_gamma_cm-1": 755, "frequencies_at_zone_boundary_cm-1": {"N": [106, 126, 126, 134, 138, 172, 183, 183, 184, 187, 199, 226, 227, 238, 244, 307, 324, 330, 331, 337, 350, 351, 360, 363, 384, 395, 418, 422, 446, 446, 455, 456, 456, 478, 502, 502, 514, 526, 533, 534, 536, 538, 557, 562, 573, 581, 588, 602, 608, 624, 645, 646, 658, 674, 676, 690, 726, 734, 742, 755], "H": [131, 131, 131, 152, 152, 152, 182, 182, 182, 217, 217, 217, 262, 262, 262, 291, 291, 291, 326, 326, 326, 381, 388, 388, 388, 392, 392, 430, 430, 430, 474, 474, 474, 485, 485, 494, 494, 507, 507, 507, 516, 516, 516, 614, 614, 614, 617, 617, 617, 618, 649, 658, 658, 658, 712, 712, 712, 717, 717, 717]}, "dispersion_cm-1": {"(ζ, 0, 0)": {"ζ = 0": [0, 0, 0, 120, 120, 121, 137, 137, 170, 210, 210, 210, 291, 291, 291, 302, 302, 316, 324, 324, 344, 344, 357, 365, 365, 372, 397, 397, 411, 492, 492, 492, 492, 492, 497, 505, 505, 511, 511, 511, 513, 534, 563, 563, 587, 608, 620, 620, 629, 631, 631, 668, 668, 688, 692, 692, 700, 700, 700, 755], "ζ = 1/2*": [113, 114, 129, 133, 136, 151, 156, 163, 194, 214, 219, 220, 228, 236, 249, 304, 308, 309, 315, 343, 358, 370, 374, 379, 387, 393, 393, 407, 430, 443, 449, 476, 481, 484, 492, 494, 503, 512, 516, 541, 547, 555, 561, 566, 567, 568, 610, 615, 622, 628, 638, 653, 653, 676, 690, 697, 715, 721, 730, 749], "ζ = 1": [131, 131, 131, 152, 152, 152, 182, 182, 182, 217, 217, 217, 262, 262, 262, 291, 291, 291, 326, 326, 326, 381, 388, 388, 388, 392, 392, 430, 430, 430, 474, 474, 474, 485, 485, 494, 494, 507, 507, 507, 516, 516, 516, 614, 614, 614, 617, 617, 617, 618, 649, 658, 658, 658, 712, 712, 712, 717, 717, 717]}, "(ζ, ζ, 0)": {"ζ = 0": [0, 0, 0, 120, 120, 121, 137, 137, 170, 210, 210, 210, 291, 291, 291, 302, 302, 316, 324, 324, 344, 344, 357, 365, 365, 372, 397, 397, 411, 492, 492, 492, 492, 492, 497, 505, 505, 511, 511, 511, 513, 534, 563, 563, 587, 608, 620, 620, 629, 631, 631, 668, 668, 688, 692, 692, 700, 700, 700, 755], "ζ = 1/4*": [77, 88, 125, 126, 131, 140, 147, 150, 182, 203, 207, 210, 248, 258, 259, 307, 318, 331, 333, 337, 350, 355, 356, 360, 377, 386, 387, 414, 420, 467, 468, 476, 481, 494, 496, 502, 514, 517, 519, 522, 528, 539, 560, 562, 573, 601, 606, 610, 615, 624, 636, 666, 672, 673, 678, 687, 714, 721, 724, 756], "ζ = 1/2": [106, 126, 126, 134, 138, 172, 183, 183, 184, 187, 199, 226, 227, 238, 244, 307, 324, 330, 331, 337, 350, 351, 360, 363, 384, 395, 418, 422, 446, 446, 455, 456, 456, 478, 502, 502, 514, 526, 533, 534, 536, 538, 557, 562, 573, 581, 588, 602, 608, 624, 645, 646, 658, 674, 676, 690, 726, 734, 742, 755]}, "(ζ, ζ, ζ)": {"ζ = 0": [0, 0, 0, 120, 120, 121, 137, 137, 170, 210, 210, 210, 291, 291, 291, 302, 302, 316, 324, 324, 344, 344, 357, 365, 365, 372, 397, 397, 411, 492, 492, 492, 492, 492, 497, 505, 505, 511, 511, 511, 513, 534, 563, 563, 587, 608, 620, 620, 629, 631, 631, 668, 668, 688, 692, 692, 700, 700, 700, 755], "ζ = 1/2*": [119, 119, 119, 149, 149, 149, 181, 181, 188, 188, 188, 237, 237, 237, 255, 295, 295, 295, 356, 361, 361, 361, 370, 370, 416, 416, 429, 429, 429, 442, 442, 442, 464, 464, 464, 506, 520, 520, 520, 546, 546, 547, 547, 547, 582, 582, 582, 612, 622, 622, 622, 642, 642, 677, 677, 677, 746, 746, 746, 748], "ζ = 1": [131, 131, 131, 152, 152, 152, 182, 182, 182, 217, 217, 217, 262, 262, 262, 291, 291, 291, 326, 326, 326, 381, 388, 388, 388, 392, 392, 430, 430, 430, 474, 474, 474, 485, 485, 494, 494, 507, 507, 507, 516, 516, 516, 614, 614, 614, 617, 617, 617, 618, 649, 658, 658, 658, 712, 712, 712, 717, 717, 717]}}, "density_of_states": {"bin_width_cm-1": 40, "percent_of_modes": [0, 0, 2, 8, 6, 6, 3, 5, 6, 7, 6, 7, 8, 8, 6, 8, 6, 4, 6]}, "mean_frequency_cm-1": 431, "mean_frequency_by_element_cm-1": {"Y": 158, "Mn": 271, "Al": 429, "O": 495}, "debye_temperature_of_the_mean_frequency_K": 828, "widest_gap_cm-1": 0, "zero_point_energy_meV_per_atom": 80.2, "vibrational_free_energy_meV_per_atom": {"50 K": 80, "100 K": 79, "200 K": 74, "298 K": 63, "600 K": -6, "1000 K": -150}, "vibrational_entropy_J_per_K_mol_atoms": {"50 K": 0.4, "100 K": 2.4, "200 K": 8.2, "298 K": 14.2, "600 K": 28.4, "1000 K": 40.4}, "isochoric_heat_capacity_J_per_K_mol_atoms": {"50 K": 1.3, "100 K": 4.9, "200 K": 12.5, "298 K": 17.3, "600 K": 22.5, "1000 K": 24.0}, "isochoric_specific_heat_at_298_K_J_per_g_K": 0.625, "mean_on_site_force_constant_N_per_m": {"Y": 167, "Mn": 327, "Al": 321, "O": 257}, "rms_displacement_along_one_axis_at_298_K_Å": {"Y": 0.067, "Mn": 0.066, "Al": 0.054, "O": 0.065}, "rms_displacement_along_one_axis_at_0_K_Å": {"Y": 0.037, "Mn": 0.039, "Al": 0.041, "O": 0.05}}, "ground_state": {"method": "r²SCAN+U", "program": "dft", "energy_above_hull_meV_per_atom": 3, "magnetic_order": "antiferromagnetic"}, "notes_on_the_results": {"notes": ["The zone's boundary is listed only where a wave doubles the cell. The softest mode there has 55% of its kinetic energy on Y and 33% on Mn, and moves the atoms mostly across the wavevector.", "The spectrum has no gap wider than 6 cm⁻¹.", "The forces are those of its calculated antiferromagnetic order at 0 K."]}, "run_times": {"this_property": ["r²SCAN+U single point, 30 runs (spin-polarised): from 18 s (40 atoms, 4×4×4 k-mesh) to 85 s (80 atoms, 32 k-points) on 16 vCPUs (AMD EPYC), summing to 26 min.", "PBEsol+U single point, 2 runs (40 atoms, 32 k-points, spin-polarised): 9 to 16 s each on 4 vCPUs (AMD EPYC).", "PBEsol+U single point (40 atoms, 108 k-points, spin-polarised): 8 s on 16 vCPUs (AMD EPYC).", "PBEsol+U search for the lowest filling of the orbitals (40 atoms, 2×2×2 k-mesh, spin-polarised, light settings): 9 s on 4 vCPUs (AMD EPYC).", "PBEsol+U relaxation (40 atoms, 32 k-points, spin-polarised, 5 steps): 11 s on 16 vCPUs (AMD EPYC).", "PBEsol+U single point with band energies, 4 runs (40 atoms, 108 k-points, spin-polarised): from 9 s (bands at 16 k-points) to 13 s (bands at 13 k-points) on 16 vCPUs (AMD EPYC), summing to 45 s.", "PBEsol+U DFPT permittivity and Born charges with their ground state (40 atoms, 54 k-points, 96-point k-mesh for the field's response in a reduced basis, spin-polarised): 7.8 min on 16 vCPUs (AMD EPYC).", "phonopy, phonon spectrum and thermal properties from given force constants (20 atoms): 5 s on 4 vCPUs (Intel Xeon).", "phonopy, phonon density of states from given force constants (20 atoms): 2 s on 4 vCPUs (Intel Xeon).", "phonopy, phonon dispersion from given force constants (20 atoms): 2 s on 4 vCPUs (Intel Xeon).", "Together these used 9.5 vCPU-hours."]}}